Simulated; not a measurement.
{"formula": "Ti3CoPd2", "space_group": "P4/mmm", "property": "orbital make-up of the electronic states", "method": {"name": "r²SCAN, with Löwdin's projections of the states", "program": "our DFT code", "known_error": "In our tests on 61 crystals, our DFT code and VASP agreed within 0.05 eV on a centre and 1 point on a share nine times in ten, but another choice of orbitals often changes a share by 10 to 60% of itself, and typically moves a centre by 0.1 eV, or by 0.3 for an early metal's d and 0.7 for a metal's p."}, "notes": ["Our DFT code projects the states on free atoms' orbitals, made orthogonal by Löwdin's method, and our own script averages over energy, so counts and shares are approximate.", "A shell's centre is the mean energy of the middle 80% of its filled states, over all its element's atoms, and its marks are the means around their 10% and 90% points. Its count includes its share of the bonds, so a formally empty shell has one too.", "Energies are from the Fermi level, and states are counted down to −12 eV, or −17 for Ti 3d. A shell may have gaps between its marks, so its centre is a mean and needn't be a level. Weight in a distant band can pull a mark far out, and the centre too.", "Densities of states are of both spins, and are converged to about 5%, except beside narrow peaks and in dips. Those at the Fermi level are averaged over about 0.1 eV, so beside a steep edge they take in its tail.", "The rest of the states lies in shells that aren't named, such as most elements' outer s, or in no orbital, as between the atoms. Most metals' empty p shells aren't projected on, so their neighbours' counts and shares take in part of that weight.", "The remaining notes are on the crystal's structure and ground state.", "r²SCAN puts the magnetic metals Cr, Fe and Co too low in energy beside many of their compounds, so one that has been made can seem unstable, most of all where that element is among its competing phases.", "r²SCAN can give a metal moments that are too large, or that the real one lacks, and can choose the wrong order."], "caution": "The crystal's structure or ground state is in some doubt; see the notes after the results.", "values": {"filled_shells": {"Ti 3d": {"electrons_per_atom": 2.9, "centre_eV": -2.13, "lower_mark_eV": -4.7, "upper_mark_eV": -0.3}, "Co 3d": {"electrons_per_atom": 7.8, "centre_eV": -2.83, "lower_mark_eV": -4.3, "upper_mark_eV": -1.6}, "Pd 4d": {"electrons_per_atom": 9.2, "centre_eV": -3.96, "lower_mark_eV": -5.1, "upper_mark_eV": -2.4}}, "states_at_the_fermi_level_per_eV_per_atom": 0.84, "mean_states_per_eV_per_atom_in_ranges_from_the_fermi_level": {"−1.5 to 0 eV": 0.67, "−0.3 to 0 eV": 0.76, "0 to 0.3 eV": 1.02, "0 to 1.5 eV": 1.36}, "shares_at_the_fermi_level_percent": {"Ti 3d": 67, "Pd 4d": 12, "Co 3d": 5, "the rest": 15}, "states_at_the_fermi_level_per_eV_per_atom_of_its_element": {"Ti 3d": 1.12, "Co 3d": 0.26, "Pd 4d": 0.31}}, "structure": {"cell": {"a": 2.949, "c": 10.263}, "sites": [["Ti", "1a", 0, 0, 0], ["Ti", "2g", 0, 0, 0.3533], ["Co", "1d", 0.5, 0.5, 0.5], ["Pd", "2h", 0.5, 0.5, 0.1857]], "relaxed_in": "r²SCAN", "starting_structure": "a calculated one from the Alexandria database"}, "ground_state": {"method": "r²SCAN", "program": "our DFT code", "energy_above_hull_meV_per_atom": 29, "magnetic_order": "ferromagnetic", "kind_of_order_is_decided_in_this_method": false}, "notes_on_the_results": {"notes": ["Within 1.5 eV of the Fermi level the density of states, per eV and atom and averaged over about 0.1 eV, is highest (1.64) at +1.20 eV. Within 1.5 eV of the Fermi level it is lowest (0.51) at −1.20 eV.", "The remaining notes are on the crystal's structure and ground state.", "The magnetic order is undecided, since the lowest states are too close to rank with confidence."]}, "run_times": {"this_property": ["Our DFT code, r²SCAN single point with density of states (6 atoms, 576 k-points, 3,388-point k-mesh for the density of states, spin-polarised): 34 s on 16 vCPUs (AMD EPYC)."]}}